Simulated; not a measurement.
{"formula": "AuBi3", "space_group": "P2_1/m", "property": "Mössbauer parameters", "of": {"nucleus": "197Au"}, "method": {"name": "r²SCAN+rVV10", "program": "dft", "known_error": "Those of linear gold(I) were 11 to 38% too small, and those of square-planar gold(III) up to 1.9 mm/s off, most of all where the measured one is near zero."}, "notes": ["Spin–orbit coupling is left out, which can move the gradients at and beside Au and Bi. In our tests it moved some heavy elements' by next to nothing, and Bi's in Bi₂Se₃ by over half.", "The line was fitted to shifts from −1.47 to +2.45 mm/s, so one outside that range may be further off."], "caution": "The crystal's structure or ground state is in some doubt; see the notes after the results.", "structure": {"cell": {"a": 6.677, "b": 4.031, "c": 8.711, "beta": 103.38}, "sites": [["Au", "2e", 0.2343, 0.25, 0.1826], ["Bi", "2e", 0.4165, 0.25, 0.7039], ["Bi", "2e", 0.7968, 0.25, 0.06], ["Bi", "2e", 0.8337, 0.25, 0.5876]], "relaxed_in": "r²SCAN+rVV10", "starting_structure": "a calculated one from the Alexandria database"}, "values": {"sites": {"Au": {"isomer_shift_mm_per_s": null, "quadrupole_splitting_mm_per_s": 0.58, "Vzz_1e21_V_per_m2": 5.24, "asymmetry": 0.52, "Vzz_axis": "at 31° to its shortest bond (to Bi)"}}}, "ground_state": {"method": "r²SCAN+rVV10", "program": "dft", "energy_above_hull_meV_per_atom": 71, "magnetic_order": "none"}, "notes_on_the_results": {"notes": ["The parameters are for atoms at rest. Velocities are for the γ ray of 77.3 keV. The splitting has the sign of eQVzz, for the ground level's tabulated quadrupole moment Q of +547 mb (Stone, IAEA, INDC(NDS)-0833, 2021).", "At Au the isomer shift comes out as +2.92 mm/s.", "By Löwdin's projections in the DFT code, Au's d orbitals hold 9.63 electrons, and dxy + dx²−y² − (dxz + dyz)/2 − dz² is −0.02, with z along the axis of Vzz. These counts move charge from anions to cations, so they compare only between sites with like neighbours, and to about 0.03 electron. A positive imbalance makes Vzz more positive, but uneven p orbitals, which aren't counted, often outweigh it.", "The isomer shift is against a source in Pt, from the density at the nucleus by a straight line that is fitted to the measured shifts of 12 sites. It misses those by nearly a fifth of their range, so the shift isn't given as a value.", "The remaining notes are on the crystal's structure and ground state.", "Learned potentials relaxed some other structures of this formula and put them higher, and DFT didn't calculate them, so one may still be lower."]}, "run_times": {"this_property": ["r²SCAN+rVV10 single point with electric field gradients (8 atoms, 1,690 k-points): 1.9 min on 16 vCPUs (Intel Xeon).", "r²SCAN+rVV10 single point with electric field gradients on a coarser k-mesh as a check (8 atoms, 864 k-points): 3.0 min on 4 vCPUs (Intel Xeon).", "r²SCAN+rVV10 single point (8 atoms, 400 k-points): 17 s on 16 vCPUs (AMD EPYC).", "Together these used 47 vCPU-minutes."]}}